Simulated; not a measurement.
{"formula": "Ba2Pd6SiAs", "space_group": "R-3m", "property": "optical response and colour of a metal", "method": {"name": "r²SCAN", "program": "dft", "known_error": "In our tests on 21 metals, its reflectance near 633 nm missed the measured one by 4 percentage points in the median, but by 19 to 28 in copper, TiN and AuAl₂, and in an earlier test by 38 in VN."}, "notes": ["The spectrum is that of independent particles, without local fields or spin–orbit coupling. The free electrons' damping isn't calculated, but taken as 0.1 eV. The transitions between bands are smeared by 0.1 eV, and their lifetimes, which would smooth peaks and dips, are left out.", "A reflectance is a flat surface's at normal incidence, and the colour is that of its mirror reflection in daylight. They and ε are means over polarisations. The film is free-standing and has that mean ε, and the sunlight is AM1.5G. The sphere is far smaller than the wavelength, and a value for a range is a mean over photon energy. The dip is the lowest clear local minimum from 390 to 750 nm, and its place is only rough.", "The lowest plasmon is taken as the first energy at which ε₁ rises through zero with an ε₂ under 2, or under 5 if that zero is sharp. The strongest peak of energy loss can lie far higher. Over 8 eV ε₁ often grazes zero, so the plasmon can be many eV wide, and another zero could have counted. Its energy hasn't been tested against measurement."], "values": {"unscreened_plasma_energy_of_free_electrons_eV": 2.98, "least_unscreened_plasma_energy_over_polarisations_eV": 2.49, "polarisation_of_plasmon_and_onset": "across c", "lowest_plasmon_eV": 10.59, "interband_onset_eV": null, "reflectance_percent": {"450 nm": 47, "550 nm": 47, "633 nm": 44, "650 nm": 43}, "permittivity_at_633_nm": {"ε1": 5.7, "ε2": 15}, "dip_in_reflectance": {"wavelength_nm": 660, "reflectance_percent": 43}, "interband_ε2": {"0.5 eV": 22, "0.75 eV": 31, "1 eV": 27, "1.25 eV": 11, "1.5 eV": 16, "2 eV": 15, "3 eV": 10, "5 eV": 5.0}, "colour_CIELAB": {"L*": 74, "a*": -1, "b*": 0, "C*": 1}, "sunlight_absorbed_by_an_opaque_piece_percent": 51, "daylight_through_a_10_nm_film_percent": 29, "width_of_hyperbolic_range_eV": 0.0, "absorption_of_a_small_sphere_in_water_um2_per_um3": {"400 to 700 nm": 19, "700 to 1350 nm": 7.3}, "mean_interband_ε2_from_800_to_2500_nm": 22}, "structure": {"cell": {"a": 6.712, "c": 16.411}, "sites": [["Ba", "6c", 0, 0, 0.2845], ["Pd", "18h", 0.136, 0.864, 0.1113], ["Si", "3a", 0, 0, 0], ["As", "3b", 0, 0, 0.5]], "relaxed_in": "r²SCAN", "starting_structure": "a calculated one from the Alexandria database"}, "ground_state": {"method": "r²SCAN", "program": "dft", "energy_above_hull_meV_per_atom": 22, "magnetic_order": "none"}, "notes_on_the_results": {"notes": ["The free electrons' plasma energy is 2.98 eV (3.2 across c and 2.5 along c). The plasmon is given for light polarised across c, where the crystal conducts best. That polarisation's ε₁ first rises through zero at 0.55 eV, but with an ε₂ of 30 that is too damped to count as a plasmon. The lowest zero that is sharp, or has little loss, is the plasmon at 10.59 eV.", "Up to 8 eV, the mean ε₂ of the transitions between bands has local peaks of 33 at 0.8 eV and 17 at 1.6 eV. For light polarised across c, the ε₂ of the transitions between bands is already over 1 at 0.3 eV, the lowest energy that is looked at, so no onset is given. A clear window, in which it stays under 1 just above the plasmon, is looked for only where the plasmon lies under 5 eV.", "At 633 nm, depending on the polarisation, it reflects 43% across c and 45% along c, a contrast of 2 points.", "The absorption of a small sphere of it in water has no strong, clear peak between 0.5 and 5 eV, but rises to 60 μm² per μm³ by 5 eV. The sphere's plasmon needs ε₁ near −3.5 and a small ε₂.", "From 0.89 eV to 1.30 eV, ε₁ is negative for one polarisation and positive for another, and that is the widest of several such stretches. But to count as hyperbolic it has to be larger in size than ε₂ in both, and no such range is 0.05 eV wide. Within that stretch it comes nearest at 1.16 eV, where ε is −8.4 + 16i across c and 5.2 + 9.6i along c."]}, "run_times": {"this_property": ["r²SCAN single point with independent-particle optics (10 atoms, 7×7×7 k-mesh, 176 bands, k·p interpolation between the k-points): 2.0 min on 4 vCPUs (AMD EPYC)."]}}